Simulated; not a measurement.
{"formula": "Zr3RuO", "space_group": "Cmcm", "property": "surface energy and work function", "of": {"face": "(0 0 1)", "termination": "half a plane of O, with Zr at 0.53 Å beneath it as cut"}, "method": {"name": "r²SCAN on a slab", "program": "dft", "known_error": "In our r²SCAN tests, work functions were 0.2 eV too low on average and up to 0.7 (37 faces of 16 crystals), and five elements' mean surface energies within 21% of measurement; compounds' are untested."}, "notes": ["The surface stress is rough: in our test on one face of a metal, it went from 0.8 to 1.9 N/m with the mesh and the thickness.", "The cut leaves half of one plane on each side, and a face that ends in a whole plane can have very different values.", "The cut breaks 37.2 Zr–Zr (3.27 to 3.34 Å), 15.9 Zr–O (2.32 Å) and 10.6 Zr–Ru (3.04 Å) bonds per nm², for the two new faces together.", "The slab is bare and stoichiometric. A learned potential (PET-OMat) chose its cut and starting positions, from which r²SCAN relaxed it. A reconstruction may have been missed, and no other thickness was tried."], "values": {"surface_energy_J_per_m2": 1.74, "work_function_eV": 3.3, "tensile_surface_stress_averaged_over_directions_N_per_m": -0.6, "outer_atoms_move_out_from_slab_middle_A": {"O": -0.22}}, "structure": {"cell": {"a": 3.296, "b": 11.431, "c": 8.915}, "sites": [["Zr", "4c", 0, 0.0573, 0.25], ["Zr", "8f", 0, 0.3645, 0.0596], ["Ru", "4c", 0, 0.7464, 0.25], ["O", "4a", 0, 0, 0]], "relaxed_in": "r²SCAN", "starting_structure": "a calculated one from the Open Quantum Materials Database", "slab": {"atoms": 40, "thickness_A": 17.8, "surface_cell": {"a": 5.95, "b": 6.59, "gamma": 106.1}}}, "ground_state": {"method": "r²SCAN", "program": "dft", "energy_above_hull_meV_per_atom": 50, "magnetic_order": "none"}, "run_times": {"this_property": ["The learned potential PET-OMat, first guess at the structure, which DFT may not use (10 atoms): 12 s on 4 vCPUs (AMD EPYC).", "The learned potential PET-OMat, screening and relaxations of candidate slabs, 3 runs (at most 112 atoms): from 48 s (1 face) to 3.2 min (13 faces) on 16 vCPUs, summing to 5.1 min.", "r²SCAN relaxation in a fixed cell, 2 runs (30 atoms, 55 k-points, cell with vacuum, 7 steps): 5.2 to 7.4 min each on 4 vCPUs (Intel Xeon).", "r²SCAN single point, 4 runs: from 91 s (10 atoms, 1,428 k-points) to 7.2 min (30 atoms, 119 k-points, cell with vacuum) on 4 vCPUs (Intel Xeon), summing to 16 min.", "r²SCAN relaxation in a fixed cell, 4 runs (cell with vacuum): from 60 s (40 atoms, 42 k-points, 7 steps) to 3.6 min (60 atoms, 24 k-points, 7 steps) on 16 vCPUs, summing to 10 min.", "r²SCAN single point, 7 runs: from 60 s (40 atoms, 90 k-points, cell with vacuum) to 3.4 min (60 atoms, 51 k-points, cell with vacuum) on 16 vCPUs, summing to 11 min.", "Together these used 9.0 vCPU-hours.", "These runs were for 6 cuts of its faces together."]}}